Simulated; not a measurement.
{"formula": "K2MnF6", "space_group": "Fm-3m", "property": "magnetic ground state among collinear orders", "method": {"name": "r²SCAN+U (U = 1.7 eV on Mn)", "program": "dft", "known_error": "On oxides and halides with a U in our tests, it told rightly whether a magnet has a net moment or is an antiferromagnet in 158 of 184, missed measured ordered moments by 0.3 μB on average, and gave an order to 10 of 11 that really have none. Its competing phases and elements may have used one too. Put on one zero, their energies agreed within 0.13 meV per atom in nine of ten, but about one magnetic run in fifty ended in another state."}, "notes": ["The moments are spins alone, and a site's is that within a sphere whose radius is about 0.4 of its atom's shortest bond.", "In our tests on five chlorides and bromides, the gap in r²SCAN with a U was up to 1.5 eV too narrow. We have tested no fluoride, whose gap may be several eV too narrow."], "caution": "Some of these results are doubtful; see the notes after them.", "values": {"magnetic_order": "antiferromagnetic", "kind_of_order_is_decided_in_this_method": false, "net_moment_μB_per_formula_unit": 0.0, "site_moments_μB": {"Mn": [2.5, -2.5]}, "list_of_orders": [{"order": "the ground state's order (spins opposed in 2/3 of the Mn–Mn pairs at 5.74 Å)", "energy_meV_per_magnetic_atom": -0.4}, {"order": "spins opposed in half of the Mn–Mn pairs at 5.74 Å", "energy_meV_per_magnetic_atom": -0.3}, {"order": "parallel spins", "energy_meV_per_magnetic_atom": 0}, {"order": "no moments", "energy_meV_per_magnetic_atom": 3922}]}, "structure": {"cell": {"a": 8.123}, "sites": [["K", "8c", 0.25, 0.25, 0.25], ["Mn", "4a", 0, 0, 0], ["F", "24e", 0.2228, 0, 0]], "relaxed_in": "r²SCAN+U (U = 1.7 eV on Mn)", "starting_structure": "a calculated one from the Materials Project"}, "ground_state": {"method": "r²SCAN+U", "program": "dft", "energy_above_hull_meV_per_atom": 5}, "notes_on_the_results": {"notes": ["By their coarse meshes of k-points, the list's energies can be several meV off.", "The lowest orders that were compared lie within 1 meV per magnetic atom of each other, so in this method the crystal would order only below about 10 K, if at all, unless other pairs of spins couple more strongly.", "The crystal lies 5 meV per atom above another structure of this formula, one built by analogy with a form of K₂TcF₆, in space group P-3m1.", "The magnetic order is undecided, since the lowest states are too close to rank with confidence. One of them has a net moment of 3.0 μB per formula unit, and the values are for another. Spins are opposed in 2/3 of the Mn–Mn pairs at 5.74 Å and in none at 8.12 Å. The spins form alternating (100) layers, 4.1 Å apart.", "This is the lowest state found from four collinear starts. The list's distances and energies, per Mn, are from rougher runs with fewer k-points, on the structure relaxed from parallel spins. With the full k-points, and relaxed only where that promised a gain, this state lies 0.4 meV per Mn below parallel spins. Relaxing this order promised next to no gain, so its structure is the one to which the parallel start relaxed. The gap depends on the order: in r²SCAN+U and on the same k-points, another state, with a net moment of 3.0 μB per formula unit, has a gap that is 0.08 eV narrower. In the rougher runs, an opposed order at −0.3 meV per Mn has a gap in r²SCAN+U that is 0.17 eV wider than parallel spins'. In the list, the state at +3922 is a metal."]}}